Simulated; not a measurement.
{"material": "Sc(0001) on VB(111) (CrB structure)", "family": "metal films on borides", "design": {"metal": "Sc(0001)", "substrate": "VB(111)"}, "interface": "Sc(0001) on VB(111) (CrB structure)", "metal_structure": "hcp", "model": "A clean film on a clean face, at 0 K. It is strained to a common cell with at least six of its atoms to a layer, and never to a smaller one or a multiple of that, even where the two lattices match, so it usually meets the face at many different sites. The work of adhesion is the work to part them, or twice the metal's surface energy if that is less. The contact angle follows from it by the Young–Dupré equation.", "method": "r²SCAN+rVV10 with PAW at 450 eV, in the DFT code. The learned potential PET-MAD searched for the face's reconstruction and the film's placing, and DFT relaxed the lowest that it found, with the ceramic's lower half held and the film's outer layers rigid. There is no dipole correction. Each material's crystal and surface energy, and an insulator's band edges, were calculated once beforehand, and aren't among this design's timed runs.", "check_against_measurements": {"summary": "The work of adhesion was compared with published wetting, mostly read at second hand (Samsonov 1973, Passerone 2006 and 2007, and others). Nearly all is of liquid drops, whose works were divided by 0.78, the median ratio of the liquids' measured tensions to the calculated surface energies. On 18 pairs, changes were 1.21 J/m² off, against 1.36 for predicting none. All 18 were calculated to wet fully, though 13 were measured at over 90°, perhaps on oxidised faces. Each value is then twice the metal's surface energy, whatever the substrate. With one disputed pair, Cu on TiB₂, the method is no better than predicting no change. The height is unchecked. Those pairs are all on TiB₂, ZrB₂ and HfB₂, so the other borides are unchecked, as are films of Sb, Bi and compounds.", "properties": {"work of adhesion": {"bar": "missed, with an error in a change of 1.21 J/m² where at most 0.45 was allowed, and 55% of signs right where 80% were needed", "least_change_taken_as_resolved": "1.3 J/m²"}}}, "work_of_adhesion_J_per_m2": 3.0, "work_to_part_J_per_m2": 3.83, "work_to_part_before_sides_relax_J_per_m2": 4.22, "work_to_part_by_PET_MAD_J_per_m2": 3.55, "given_back_as_sides_relax_J_per_m2": {"film": 0.27, "ceramic": 0.13}, "contact_angle_degrees": 0, "metal_surface_energy_J_per_m2": 1.5, "ceramic_surface_energy_mean_of_both_faces_J_per_m2": 3.82, "first_layer_above_highest_ceramic_atom_angstrom": 1.87, "first_layer_to_nearest_ceramic_atom": {"Sc–B": {"least_angstrom": 2.24, "mean_angstrom": 2.47, "film_atoms": 9, "film_atoms_near_the_least": 7, "near_means_within_angstrom": 0.35}, "Sc–V": {"least_angstrom": 2.58, "mean_angstrom": 2.78, "film_atoms": 9, "film_atoms_near_the_least": 6, "near_means_within_angstrom": 0.35}}, "in_the_top_angstrom_of_a_cell_of_the_bare_face": "2 B and 2 V", "area_angstrom2": 87.4, "film_principal_strains": [0.0495, -0.03], "angle_as_laid_between_film_shortest_in_plane_bond_and_face_shortest_repeat_degrees": 23.4, "k_mesh": [3, 3, 1], "crystals": ["VB is indexed in Cmcm, with a = 3.025 Å, b = 7.993 Å, c = 2.954 Å, as DFT relaxed it. It started from the Crystallography Open Database's entry 2107291, which PET-MAD relaxed first."], "structure_relaxed_by_PET_MAD": {"cell_angstrom": [[-7.476, 4.091, 0.0], [-6.415, -8.181, 0.0], [0.0, 0.0, 29.766]], "elements": ["B", "B", "B", "B", "B", "V", "V", "V", "V", "V", "V", "V", "V", "V", "V", "B", "B", "B", "B", "B", "B", "B", "B", "B", "B", "V", "V", "V", "V", "V", "V", "V", "V", "V", "V", "B", "B", "B", "B", "B", "B", "B", "B", "B", "B", "V", "V", "V", "V", "V", "V", "V", "V", "V", "V", "B", "B", "B", "B", "B", "B", "B", "B", "B", "B", "V", "V", "V", "V", "V", "V", "V", "V", "V", "V", "B", "B", "B", "B", "B", "B", "B", "B", "B", "B", "V", "V", "V", "V", "V", "V", "V", "V", "V", "V", "B", "B", "B", "B", "B", "Sc", "Sc", "Sc", "Sc", "Sc", "Sc", "Sc", "Sc", "Sc", "Sc", "Sc", "Sc", "Sc", "Sc", "Sc", "Sc", "Sc", "Sc", "Sc", "Sc", "Sc", "Sc", "Sc", "Sc", "Sc", "Sc", "Sc", "Sc", "Sc", "Sc", "Sc", "Sc", "Sc", "Sc", "Sc", "Sc"], "positions_angstrom": [[-8.516, -0.472, 5.5], [-5.313, -4.562, 5.5], [-9.587, -4.562, 5.5], [-7.445, 3.619, 5.5], [-4.243, -0.472, 5.5], [-5.368, -2.404, 5.672], [-9.641, -2.404, 5.672], [-6.438, -6.495, 5.672], [-4.297, 1.686, 5.672], [-8.57, 1.686, 5.672], [-7.436, -4.029, 6.098], [-11.709, -4.029, 6.098], [-2.092, 0.062, 6.098], [-6.365, 0.062, 6.098], [-3.163, -4.029, 6.098], [-7.548, -1.814, 6.079], [-11.821, -1.814, 6.079], [-8.618, -5.905, 6.079], [-6.477, 2.276, 6.079], [-3.275, -1.814, 6.079], [-8.468, -2.63, 7.49], [-12.742, -2.63, 7.49], [-3.124, 1.46, 7.49], [-7.398, 1.46, 7.49], [-4.195, -2.63, 7.49], [-8.579, -0.424, 7.68], [-5.376, -4.514, 7.68], [-9.65, -4.514, 7.68], [-7.508, 3.667, 7.68], [-4.306, -0.424, 7.68], [-6.374, -2.068, 8.067], [-10.647, -2.068, 8.067], [-7.444, -6.159, 8.067], [-5.303, 2.022, 8.067], [-2.1, -2.068, 8.067], [-7.543, -3.944, 8.267], [-11.816, -3.944, 8.267], [-2.199, 0.146, 8.267], [-6.472, 0.146, 8.267], [-3.27, -3.944, 8.267], [-7.41, -0.676, 9.541], [-4.208, -4.767, 9.541], [-8.481, -4.767, 9.541], [-6.34, 3.414, 9.541], [-3.137, -0.676, 9.541], [-8.58, -2.555, 9.714], [-5.378, -6.646, 9.714], [-3.236, 1.535, 9.714], [-7.51, 1.535, 9.714], [-4.307, -2.555, 9.714], [-5.305, -0.11, 10.13], [-9.573, -0.106, 10.137], [-6.373, -4.196, 10.141], [-10.642, -4.196, 10.126], [-1.026, -0.112, 10.138], [-6.474, -1.993, 10.307], [-10.737, -1.988, 10.297], [-7.542, -6.083, 10.297], [-5.412, 2.101, 10.288], [-2.194, -1.991, 10.304], [-7.412, -2.812, 11.616], [-11.676, -2.816, 11.57], [-8.475, -6.904, 11.591], [-6.347, 1.288, 11.596], [-3.138, -2.807, 11.592], [-7.506, -0.599, 11.783], [-4.295, -4.687, 11.773], [-8.563, -4.692, 11.784], [-6.432, 3.485, 11.781], [-3.231, -0.598, 11.766], [-5.307, -2.244, 12.194], [-9.576, -2.241, 12.2], [-6.369, -6.343, 12.172], [-4.228, 1.854, 12.127], [-8.517, 1.858, 12.22], [-5.415, -0.031, 12.334], [-9.682, -0.031, 12.352], [-6.475, -4.133, 12.366], [-10.74, -4.14, 12.336], [-1.133, -0.042, 12.364], [-6.311, -0.856, 13.706], [-10.575, -0.836, 13.742], [-7.374, -4.989, 13.745], [-11.659, -4.944, 13.775], [-2.066, -0.856, 13.72], [-7.464, -2.761, 13.858], [-11.744, -2.742, 13.689], [-8.581, -6.835, 13.787], [-6.432, 1.367, 13.824], [-3.254, -2.731, 13.79], [-8.456, -0.307, 14.119], [-5.271, -4.399, 14.165], [-9.566, -4.371, 14.181], [-7.456, 3.824, 14.221], [-4.255, -0.261, 14.1], [-5.349, -2.148, 14.422], [-9.663, -2.149, 14.45], [-6.326, -6.296, 14.348], [-4.264, 1.881, 14.204], [-8.637, 1.902, 14.5], [-10.217, 3.301, 16.157], [-7.476, 2.361, 16.612], [-11.857, 6.386, 16.413], [-12.814, 0.771, 16.631], [-9.934, -0.039, 16.224], [-13.809, 3.605, 16.175], [-15.029, -1.665, 16.26], [-11.968, -2.693, 16.286], [-16.107, 1.229, 16.53], [-12.422, 2.536, 19.113], [-9.319, 1.951, 19.09], [-13.488, 5.663, 19.166], [-14.6, -0.194, 19.115], [-11.4, -0.79, 19.057], [-15.612, 3.003, 19.07], [-10.281, 5.206, 19.046], [-13.566, -3.436, 19.008], [-17.848, 0.204, 19.042], [-10.711, 3.303, 21.674], [-7.506, 2.848, 21.674], [-11.777, 6.484, 21.674], [-12.849, 0.576, 21.674], [-9.644, 0.121, 21.674], [-13.915, 3.757, 21.674], [-14.987, -2.151, 21.674], [-11.782, -2.606, 21.674], [-16.054, 1.03, 21.674], [-12.492, 2.545, 24.266], [-9.287, 2.091, 24.266], [-13.558, 5.727, 24.266], [-14.63, -0.182, 24.266], [-11.425, -0.636, 24.266], [-15.696, 3.0, 24.266], [-10.353, 5.272, 24.266], [-13.563, -3.363, 24.266], [-17.834, 0.273, 24.266]]}, "structure_relaxed_by_DFT": {"cell_angstrom": [[-7.476, 4.091, 0.0], [-6.415, -8.181, 0.0], [0.0, 0.0, 29.766]], "elements": ["B", "B", "B", "B", "B", "V", "V", "V", "V", "V", "V", "V", "V", "V", "V", "B", "B", "B", "B", "B", "B", "B", "B", "B", "B", "V", "V", "V", "V", "V", "V", "V", "V", "V", "V", "B", "B", "B", "B", "B", "B", "B", "B", "B", "B", "V", "V", "V", "V", "V", "V", "V", "V", "V", "V", "B", "B", "B", "B", "B", "B", "B", "B", "B", "B", "V", "V", "V", "V", "V", "V", "V", "V", "V", "V", "B", "B", "B", "B", "B", "B", "B", "B", "B", "B", "V", "V", "V", "V", "V", "V", "V", "V", "V", "V", "B", "B", "B", "B", "B", "Sc", "Sc", "Sc", "Sc", "Sc", "Sc", "Sc", "Sc", "Sc", "Sc", "Sc", "Sc", "Sc", "Sc", "Sc", "Sc", "Sc", "Sc", "Sc", "Sc", "Sc", "Sc", "Sc", "Sc", "Sc", "Sc", "Sc", "Sc", "Sc", "Sc", "Sc", "Sc", "Sc", "Sc", "Sc", "Sc"], "positions_angstrom": [[-8.516, -0.472, 5.5], [-5.313, -4.562, 5.5], [-9.587, -4.562, 5.5], [-7.445, 3.619, 5.5], [-4.243, -0.472, 5.5], [-5.368, -2.404, 5.672], [-9.641, -2.404, 5.672], [-6.438, -6.495, 5.672], [-4.297, 1.686, 5.672], [-8.57, 1.686, 5.672], [-7.436, -4.029, 6.098], [-11.709, -4.029, 6.098], [-2.092, 0.062, 6.098], [-6.365, 0.062, 6.098], [-3.163, -4.029, 6.098], [-7.548, -1.814, 6.079], [-11.821, -1.814, 6.079], [-8.618, -5.905, 6.079], [-6.477, 2.276, 6.079], [-3.275, -1.814, 6.079], [-8.468, -2.63, 7.49], [-12.742, -2.63, 7.49], [-3.124, 1.46, 7.49], [-7.398, 1.46, 7.49], [-4.195, -2.63, 7.49], [-8.579, -0.424, 7.68], [-5.376, -4.514, 7.68], [-9.65, -4.514, 7.68], [-7.508, 3.667, 7.68], [-4.306, -0.424, 7.68], [-6.374, -2.068, 8.067], [-10.647, -2.068, 8.067], [-7.444, -6.159, 8.067], [-5.303, 2.022, 8.067], [-2.1, -2.068, 8.067], [-7.543, -3.944, 8.267], [-11.816, -3.944, 8.267], [-2.199, 0.146, 8.267], [-6.472, 0.146, 8.267], [-3.27, -3.944, 8.267], [-7.41, -0.676, 9.541], [-4.208, -4.767, 9.541], [-8.481, -4.767, 9.541], [-6.34, 3.414, 9.541], [-3.137, -0.676, 9.541], [-8.58, -2.555, 9.714], [-5.378, -6.646, 9.714], [-3.236, 1.535, 9.714], [-7.51, 1.535, 9.714], [-4.307, -2.555, 9.714], [-5.303, -0.105, 10.118], [-9.569, -0.1, 10.121], [-6.369, -4.19, 10.133], [-10.641, -4.191, 10.117], [-1.025, -0.106, 10.127], [-6.473, -1.989, 10.312], [-10.738, -1.984, 10.296], [-7.538, -6.077, 10.296], [-5.413, 2.106, 10.288], [-2.194, -1.984, 10.303], [-7.409, -2.81, 11.615], [-11.672, -2.816, 11.562], [-8.469, -6.903, 11.575], [-6.342, 1.289, 11.589], [-3.133, -2.805, 11.576], [-7.504, -0.597, 11.779], [-4.291, -4.686, 11.774], [-8.562, -4.69, 11.778], [-6.427, 3.488, 11.782], [-3.23, -0.595, 11.761], [-5.298, -2.238, 12.178], [-9.576, -2.234, 12.17], [-6.363, -6.336, 12.156], [-4.222, 1.861, 12.109], [-8.513, 1.871, 12.192], [-5.413, -0.023, 12.321], [-9.677, -0.026, 12.328], [-6.47, -4.127, 12.363], [-10.737, -4.134, 12.33], [-1.128, -0.036, 12.356], [-6.296, -0.855, 13.701], [-10.574, -0.831, 13.742], [-7.368, -4.973, 13.748], [-11.662, -4.942, 13.782], [-2.064, -0.849, 13.72], [-7.461, -2.747, 13.847], [-11.735, -2.739, 13.685], [-8.554, -6.83, 13.744], [-6.426, 1.368, 13.801], [-3.23, -2.737, 13.753], [-8.429, -0.303, 14.06], [-5.248, -4.398, 14.146], [-9.547, -4.365, 14.144], [-7.438, 3.818, 14.212], [-4.226, -0.26, 14.067], [-5.307, -2.146, 14.422], [-9.636, -2.143, 14.409], [-6.326, -6.287, 14.342], [-4.226, 1.878, 14.195], [-8.623, 1.904, 14.466], [-10.262, 3.312, 16.139], [-7.556, 2.299, 16.612], [-11.985, 6.485, 16.359], [-12.888, 0.755, 16.615], [-9.945, -0.039, 16.181], [-13.821, 3.641, 16.12], [-15.13, -1.637, 16.211], [-12.049, -2.623, 16.271], [-16.157, 1.234, 16.51], [-12.441, 2.501, 19.077], [-9.383, 1.898, 19.054], [-13.516, 5.587, 19.119], [-14.612, -0.255, 19.071], [-11.413, -0.843, 18.987], [-15.604, 2.986, 19.0], [-10.3, 5.163, 18.984], [-13.589, -3.522, 18.916], [-17.865, 0.14, 18.988], [-10.732, 3.311, 21.596], [-7.528, 2.856, 21.596], [-11.799, 6.493, 21.596], [-12.871, 0.584, 21.596], [-9.666, 0.13, 21.596], [-13.937, 3.766, 21.596], [-15.009, -2.143, 21.596], [-11.804, -2.598, 21.596], [-16.075, 1.038, 21.596], [-12.513, 2.554, 24.189], [-9.309, 2.099, 24.189], [-13.58, 5.735, 24.189], [-14.652, -0.174, 24.189], [-11.447, -0.628, 24.189], [-15.718, 3.008, 24.189], [-10.375, 5.28, 24.189], [-13.585, -3.355, 24.189], [-17.856, 0.281, 24.189]]}, "work_of_adhesion_is_capped": "The calculated work to part is larger than the metal's own work of cohesion, so the work of adhesion is the latter. The work to part is the interface's, and a margin of under about 0.1 J/m² doesn't settle which would break first.", "run_times": ["search of a film's placings with PET-MAD (136 atoms): 55 s on 16 vCPUs (Intel Xeon).", "r²SCAN+rVV10 relaxation of a slab, 5 runs (36 to 136 atoms): 55 to 1,084 s each on 16 vCPUs (AMD EPYC, Intel Xeon)."]}